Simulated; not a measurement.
{"formula": "FrSb(AsO4)2", "space_group": "P-3", "property": "spin–orbit splittings at the band edges", "method": {"name": "r²SCAN with spin–orbit coupling", "program": "dft", "known_error": "In our tests on 11 semiconductors with no atom heavier than tellurium, r²SCAN's split-off energies were typically 5% under the measured ones (in Carrier and Wei, arXiv:cond-mat/0403409), while its gaps are usually too narrow, and its spin splittings have had only one test against measurement (Sakano et al., arXiv:1205.3005)."}, "notes": ["The bands, and so the gap, were made self-consistent with spin–orbit coupling, with no atom moved.", "The crystal has an inversion, which with time reversal keeps every level twofold, so no band's spins are split.", "The remaining notes are on the crystal's structure and ground state.", "Nearly all the compounds of Fr from which the hull is built are copies of like elements' compounds, so a missing competing phase is likelier than usual.", "The gap in r²SCAN is typically 20 to 30% too narrow, by our tests."], "values": {"r²SCAN_gap_without_the_coupling_eV": 3.27, "r²SCAN_gap_with_the_coupling_eV": 3.2, "valence_top_at": "L", "conduction_bottom_at": "Γ", "valence_spin_splitting_meV": 0, "valence_spin_splitting_coefficient_α_eV_Å": 0, "conduction_spin_splitting_meV": 0, "conduction_spin_splitting_coefficient_α_eV_Å": 0}, "structure": {"cell": {"a": 5.004, "c": 9.667}, "sites": [["Fr", "1a", 0, 0, 0], ["Sb", "1b", 0, 0, 0.5], ["As", "2d", "1/3", "2/3", 0.3151], ["O", "2d", "1/3", "2/3", 0.1467], ["O", "6g", 0.0317, 0.3323, 0.3793]], "relaxed_in": "r²SCAN", "starting_structure": "a guess, made by putting other elements into another crystal's structure, with its cell estimated from like compounds, by learned potentials and a fit to DFT's volumes"}, "ground_state": {"method": "r²SCAN", "program": "dft", "energy_above_hull_meV_per_atom": 0, "magnetic_order": "none"}, "notes_on_the_results": {"notes": ["Without the coupling, neither edge is a threefold level that lies clear of the other bands, so no split-off energy is given."]}, "run_times": {"this_property": ["r²SCAN+SOC single point with band energies (12 atoms, 48 k-points, with a search for the band edges over many further k-points): 2.2 min on 16 vCPUs (AMD EPYC)."]}}